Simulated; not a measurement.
{"formula": "CaAgZn", "space_group": "Pnma", "property": "electric field gradients and quadrupole couplings", "method": {"name": "r²SCAN", "program": "dft", "known_error": "In our tests on 74 crystals, 83 quadrupole couplings of various elements lay typically 10% from the measured ones, and within 25% four times in five, though small ones can be far off."}, "notes": ["The gradients are for atoms at rest. Vzz is the tensor's principal value of largest size. A coupling is the size of eQVzz/h, for the isotope's tabulated quadrupole moment Q (Stone, IAEA, INDC(NDS)-0833, 2021)."], "caution": "Some of these results are doubtful; see the notes after them.", "values": {"sites": {"Ca": {"Vzz_1e21_V_per_m2": 0.45, "asymmetry": 0.09, "isotope": "43Ca", "quadrupole_coupling_size_MHz": 0.44, "highest_NQR_line_MHz": 0.094}, "Ag": {"Vzz_1e21_V_per_m2": 4.13, "asymmetry": 0.22}, "Zn": {"Vzz_1e21_V_per_m2": 2.23, "asymmetry": 0.3, "Vzz_axis": "at 89° to its shortest bond (to Ag)", "isotope": "67Zn", "quadrupole_coupling_size_MHz": 6.59, "highest_NQR_line_MHz": 1.94}}}, "structure": {"cell": {"a": 7.366, "b": 4.63, "c": 7.667}, "sites": [["Ca", "4c", 0.0027, 0.25, 0.1984], ["Ag", "4c", 0.3077, 0.25, 0.9107], ["Zn", "4c", 0.1856, 0.25, 0.5839]], "relaxed_in": "r²SCAN", "starting_structure": "a calculated one from the Open Quantum Materials Database"}, "ground_state": {"method": "r²SCAN", "program": "dft", "energy_above_hull_meV_per_atom": 0, "magnetic_order": "none"}, "notes_on_the_results": {"notes": ["At Zn, a coarser mesh of k-points changes the gradient by 7%.", "At Ca and Ag, a coarser mesh of k-points may change the gradient by up to a quarter, or by 0.04 × 10²¹ V/m² where it is small."]}, "run_times": {"this_property": ["r²SCAN single point with electric field gradients, 2 runs (12 atoms): 13 s (350 k-points) and 16 s (756 k-points) on 16 vCPUs (Intel Xeon)."]}}